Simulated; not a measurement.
{"material": "amorphous Ge₂₃Sb₁₁Se₆₆", "nominal_atomic_percent": {"Ge": 23.0, "Sb": 11.0, "Se": 66.0}, "how_its_cells_were_made": "A learned potential (a NEP) cooled 6 melts of about 100 atoms (starting temperature 1200 K) at 0.7 K/ps, under 0.3 GPa, and another, PET-MAD, annealed them. VASP, in r²SCAN+rVV10 without spin, then relaxed each glass's atoms and volume at 0 K. The melts were cooled under a load, which was chosen to bring six trial glasses near their measured densities. So fast a quench leaves more disorder than a real glass has, and the composition may really crystallise or unmix.", "cell": "Number 2 of 6. One cell's values scatter about the glass's.", "atoms_in_the_cell": {"Ge": 23, "Sb": 12, "Se": 67}, "structure": {"method": "A learned potential's quench, last relaxed in r²SCAN+rVV10 by our DFT code.", "cubic_cell_side_angstrom": 14.627, "positions_angstrom": {"Ge": [[5.81, 13.78, 9.4], [3.66, 9.3, 5.13], [13.02, 10.07, 2.72], [1.0, 13.67, 13.46], [11.27, 13.18, 12.04], [9.51, 10.79, 3.05], [4.91, 2.01, 2.98], [7.98, 7.03, 8.07], [10.75, 8.04, 0.71], [11.37, 3.12, 2.99], [2.53, 6.3, 6.97], [9.24, 5.33, 11.84], [1.93, 9.5, 2.05], [10.82, 4.96, 8.93], [4.08, 8.09, 14.22], [5.71, 11.96, 12.09], [3.76, 0.69, 0.37], [9.65, 5.06, 5.6], [7.48, 7.84, 14.0], [2.09, 1.42, 11.97], [0.33, 8.2, 5.01], [11.02, 1.99, 6.67], [2.99, 0.28, 5.47]], "Sb": [[0.05, 14.26, 7.54], [7.22, 10.24, 9.08], [11.67, 2.45, 12.78], [0.4, 6.68, 10.08], [13.61, 5.59, 0.61], [7.65, 13.15, 4.39], [11.57, 0.54, 0.37], [12.11, 11.19, 8.21], [3.72, 4.36, 9.9], [9.36, 0.01, 9.28], [5.82, 4.6, 0.44], [0.26, 0.18, 3.63]], "Se": [[7.73, 6.4, 5.78], [7.03, 14.14, 11.37], [3.3, 4.11, 7.34], [14.51, 4.57, 13.0], [5.6, 2.59, 9.96], [8.98, 11.13, 5.34], [5.3, 12.48, 5.35], [11.36, 6.07, 6.92], [1.58, 6.12, 12.36], [8.41, 4.91, 9.27], [5.5, 10.32, 6.23], [3.71, 6.12, 0.83], [6.09, 4.04, 3.0], [12.34, 0.47, 11.21], [2.8, 2.28, 1.88], [5.9, 7.95, 8.66], [12.68, 8.83, 4.74], [12.31, 9.02, 9.69], [2.86, 13.12, 0.23], [5.87, 0.44, 1.45], [0.27, 6.16, 6.22], [11.05, 5.73, 0.09], [13.96, 12.15, 14.22], [4.24, 0.88, 8.92], [1.23, 1.88, 5.37], [7.51, 13.76, 7.71], [4.68, 11.73, 9.72], [12.8, 11.41, 12.34], [9.66, 8.43, 2.82], [4.43, 7.81, 11.9], [0.54, 1.37, 13.82], [1.15, 7.44, 2.91], [2.59, 7.57, 8.96], [6.48, 6.6, 12.18], [7.8, 12.02, 2.01], [10.16, 12.21, 10.07], [11.8, 2.82, 8.76], [7.42, 10.24, 11.61], [14.36, 9.02, 10.9], [1.73, 13.81, 11.22], [13.8, 13.18, 5.37], [8.9, 2.87, 6.14], [1.57, 9.93, 6.05], [9.2, 2.88, 12.24], [7.79, 6.16, 1.02], [5.95, 9.41, 0.25], [9.81, 1.68, 1.95], [14.35, 12.04, 8.94], [11.56, 5.81, 10.95], [2.61, 13.54, 7.39], [9.82, 13.56, 13.84], [1.57, 2.84, 10.18], [12.95, 8.89, 0.65], [4.25, 1.72, 12.9], [5.11, 1.33, 5.28], [9.51, 9.02, 13.58], [13.34, 3.15, 1.63], [4.06, 6.98, 5.3], [0.44, 11.23, 2.7], [2.11, 9.43, 14.33], [10.89, 14.31, 7.08], [9.46, 8.69, 8.73], [10.35, 5.23, 3.35], [12.58, 2.49, 4.95], [2.58, 13.58, 3.6], [11.54, 11.89, 2.52], [4.04, 10.03, 2.91]]}}, "density": {"method": "The volume that VASP's r²SCAN+rVV10 gave after the learned potential's quench.", "known_error": "It was about 4% under the measured density in 32 chalcogenide glasses and films.", "g_per_cm3": 4.47}, "thermal_conductivity": {"method": "Calculated by the harmonic theory of Allen and Feldman, in r²SCAN+rVV10 without spin, by our plane-wave PAW DFT code. That relaxed the cell's atoms again at its volume, to 0.003 eV/Å, and found its force constants by perturbation theory, at 300 eV and Γ. They were interpolated to 4×4×4 wavevectors, with the long-ranged forces of the Born charges. A mode's diffusivity sums its couplings to the others by the heat flux, and we gave that sum's delta function a Gaussian's standard deviation of 0.37 meV, which is four spacings of the lower half of the modes. The modes have Bose–Einstein statistics, and the structure is frozen at every temperature. Anharmonicity, the long free paths of sound waves, any electrons' heat and a film's interfaces are left out.", "known_error": "It usually reads low, and it failed its check on changes. For about 35 chalcogenide glasses and films at room temperature, it gave a median of about 0.75 of the measured value, and 0.6 to 1.15 for eight in ten. Most bulk selenides read about 0.7, as did Ge₂Sb₂Te₅, the best-measured film, while one laboratory's films and two Te-rich glasses mostly read high. It followed the changes among bulk Ge–Ga–Se glasses, but among like tellurides it did worse than assuming none. Other temperatures are unchecked, and many such glasses soften or crystallise below 600 K.", "at_300_k_w_per_m_k": 0.142, "along_x_y_and_z_at_300_k_w_per_m_k": [0.142, 0.13, 0.154], "by_temperature_w_per_m_k": {"100 K": 0.127, "150 K": 0.135, "200 K": 0.139, "250 K": 0.141, "300 K": 0.142, "400 K": 0.144, "500 K": 0.144, "600 K": 0.144}}, "dielectric_response": {"method": "Perturbation theory in r²SCAN+rVV10 by our DFT code, on one shifted k-point, with the ions' part from the harmonic modes at Γ. One soft mode can dominate that part in a cell.", "known_error": "These weren't checked against measurements, and defect levels in a quenched cell's gap can inflate them. In 99 chalcogenide cells the electronic constant was a median 6% above that of a method in VASP, and the static one 9%.", "electronic_dielectric_constant": 7.1, "static_dielectric_constant": 10.7, "mean_born_charges_e": {"Ge": 2.37, "Sb": 2.28, "Se": -1.22}}, "run_times": ["r²SCAN+rVV10 relaxation, perturbation theory with a field and Allen–Feldman sums in our DFT code (102 atoms): 1,160 s on 16 vCPUs (AMD EPYC)."]}